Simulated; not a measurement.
{"formula": "Sr3UO6", "space_group": "P2_1/c", "property": "lattice thermal conductivity", "of": {"temperature_K": 300}, "method": {"name": "the phonons' Boltzmann equation by relaxation times, with three-phonon and isotope scattering, and wave-like tunnelling between branches, on forces from r²SCAN", "program": "The DFT code and phono3py 4.13, with our own scripts for the force constants", "known_error": "In our tests near 300 K, some in PBEsol, crystals that were too anharmonic for this method or had imaginary modes came out at 0.3 to 4 times the measured value."}, "notes": ["An element's sites are numbered in the order in which the structure lists them.", "Wavevectors q are in the reciprocal axes of the conventional cell.", "The vibrations are calculated without spin–orbit coupling, which can shift them with such heavy atoms.", "The remaining notes are on the crystal's structure and ground state.", "A real form can lie above another if it is made at high pressure or temperature. DFT can also misrank two forms, as r²SCAN puts rutile above anatase, and hcp Co above bcc.", "Where empty 5f levels set the gap, that in r²SCAN can be far narrower than a hybrid functional's, and we haven't tested it against measurement.", "With spin–orbit coupling a gap in r²SCAN is usually too narrow, so it needn't be nearer the real one than the gap without."], "caution": "Some of these results are doubtful; see the notes after them.", "values": {"conductivity_W_per_m_K": null}, "structure": {"cell": {"a": 6.007, "b": 6.24, "c": 10.473, "beta": 124.58}, "sites": [["Sr", "2a", 0, 0, 0], ["Sr", "4e", 0.2284, 0.0508, 0.7437], ["U", "2d", 0.5, 0, 0.5], ["O", "4e", 0.1675, 0.1767, 0.4491], ["O", "4e", 0.2499, 0.7265, 0.4239], ["O", "4e", 0.3935, 0.0613, 0.275]], "relaxed_in": "r²SCAN", "starting_structure": "a calculated one from the Materials Project"}, "ground_state": {"method": "r²SCAN", "program": "dft", "energy_above_hull_meV_per_atom": 6, "magnetic_order": "none"}, "notes_on_the_results": {"notes": ["The conductivity isn't settled, since the fitted force constants give imaginary phonons, among them one of 16i cm⁻¹ at q = (1/2, 0, 0) (in the Brillouin zone of P2_1/c), with 56% of its kinetic energy on Sr (33% on Sr2 and 23% on Sr1) and 44% on O (23% on O1 and 11% on O3), so the crystal may be unstable at 0 K in this method, though the error from the fit or the k-points can be as large in a soft mode.", "With the imaginary modes simply left out, phono3py gives 2.0 W/(m K) at 300 K, as a mean over directions, with principal values from 2.0 to 2.1. That is by relaxation times and tunnelling, and without four-phonon scattering. It may be far off, and counts as no value. In our test in DFT, five real crystals with modes of up to 110i cm⁻¹ came out at 0.3 to 1.9 times their measured conductivities.", "In its harmonic spectrum, by frozen waves, a mode at Γ or on the zone's boundary is too soft, beside the calculation's noise, to be sure of its frequency or that it's real.", "The remaining notes are on the crystal's structure and ground state.", "The crystal's relaxation began in space group P2_1 with 20 atoms in the primitive cell, and ended within 0.03 Å of the higher symmetry of space group P2_1/c.", "The crystal lies 6 meV per atom above another structure of this formula, one built by analogy with a form of Ca₃UO₆, in space group R-3."]}, "run_times": {"this_property": ["Drawing of randomly displaced supercells: 2 s on 4 vCPUs (Intel Xeon).", "r²SCAN single point, 52 runs: from 9 s to 37 s (both of those: 80 atoms, 4 k-points) on 16 vCPUs, summing to 15 min.", "r²SCAN single point, 22 runs: from 14 s to 43 s (both of those: 80 atoms, 2 k-points) on 4 vCPUs, summing to 11 min.", "r²SCAN DFPT permittivity and Born charges with their ground state (20 atoms, 60 k-points, 96-point k-mesh for the field's response in a reduced basis): 2.4 min on 16 vCPUs (AMD EPYC).", "phono3py, harmonic phonons, after a fit of force constants to given forces (20 atoms, 315 q-points): 87 s on 16 vCPUs (Intel Xeon).", "phono3py, phonon Boltzmann transport by relaxation times with three-phonon scattering, after a fit of force constants to given forces (20 atoms, 315 q-points): 4.1 min on 16 vCPUs (AMD EPYC).", "Together these used 7.0 vCPU-hours."]}}